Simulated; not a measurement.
{"formula": "MoPt", "space_group": "P4/mmm", "property": "magnetic moments under pressure", "method": {"name": "r²SCAN, from cells of slightly less and more volume with the shape and atoms relaxed, at 0 K", "program": "dft", "known_error": "In our tests of r²SCAN on three strongly magnetic metals, the net moment's fall with pressure was within 12% of the measured one in two of them, but three times too small in YFe₂, and in 29 crystals whose d ln m/d ln V was 1 or more, another meta-GGA found no magnetic order in half, and typically differed by a factor of two in the rest."}, "notes": ["The values leave out spin–orbit coupling."], "caution": "The crystal's structure or ground state is in some doubt; see the notes after the results.", "values": {"log_moment_slope_with_log_volume": 5.06, "hydrostatic_bulk_modulus_GPa": 283}, "structure": {"cell": {"a": 2.714, "c": 4.125}, "sites": [["Mo", "1a", 0, 0, 0], ["Pt", "1d", 0.5, 0.5, 0.5]], "relaxed_in": "r²SCAN", "starting_structure": "a calculated one from the Alexandria database"}, "ground_state": {"method": "r²SCAN", "program": "dft", "energy_above_hull_meV_per_atom": 66, "magnetic_order": "antiferromagnetic"}, "notes_on_the_results": {"notes": ["With 2% less and more volume (steps of 0.02 in ln V), and the shape and atoms relaxed, in the same magnetic order, the pressure changes by +5.95 and −5.37 GPa, which is a bulk modulus of 283 GPa. Each 1% of volume changes a by 0.34% and c by 0.31%.", "The integral of the spin density's size, which is 0.34 μB per atom, changes by −9.92% when squeezed and by +10.32% when stretched, so d ln m/d ln V is 5.06.", "The remaining notes are on the crystal's structure and ground state.", "The crystal lies 66 meV per atom above another structure of this formula, one from the Materials Project in space group Pmma.", "DFT often gives a metal weak moments that the real one lacks, so this one's may not be real."]}, "run_times": {"this_property": ["r²SCAN relaxation in a fixed cell, 7 runs (4 atoms, 3,528 k-points, spin-polarised, 1 step): 6 to 13 s each on 16 vCPUs, summing to 57 s."]}}